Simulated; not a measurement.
{"formula": "Ti3InC2", "space_group": "P6_3/mmc", "property": "optical response and colour of a metal", "method": {"name": "r²SCAN", "program": "dft", "known_error": "In our tests on 21 metals, its reflectance near 633 nm missed the measured one by 4 percentage points in the median, but by 19 to 28 in copper, TiN and AuAl₂, and in an earlier test by 38 in VN."}, "notes": ["The spectrum is that of independent particles, without local fields or spin–orbit coupling. The free electrons' damping isn't calculated, but taken as 0.1 eV. The transitions between bands are smeared by 0.1 eV, and their lifetimes, which would smooth peaks and dips, are left out.", "A reflectance is a flat surface's at normal incidence, and the colour is that of its mirror reflection in daylight. They and ε are means over polarisations. The film is free-standing and has that mean ε, and the sunlight is AM1.5G. The sphere is far smaller than the wavelength, and a value for a range is a mean over photon energy. The dip is the lowest clear local minimum from 390 to 750 nm, and its place is only rough.", "The lowest plasmon is taken as the first energy at which ε₁ rises through zero with an ε₂ under 2, or under 5 if that zero is sharp. The strongest peak of energy loss can lie far higher. Over 8 eV ε₁ often grazes zero, so the plasmon can be many eV wide, and another zero could have counted. Its energy hasn't been tested against measurement."], "values": {"unscreened_plasma_energy_of_free_electrons_eV": 3.45, "least_unscreened_plasma_energy_over_polarisations_eV": 1.97, "polarisation_of_plasmon_and_onset": "across c", "lowest_plasmon_eV": 12.77, "interband_onset_eV": null, "reflectance_percent": {"450 nm": 52, "550 nm": 47, "633 nm": 51, "650 nm": 50}, "permittivity_at_633_nm": {"ε1": 8.1, "ε2": 22}, "dip_in_reflectance": {"wavelength_nm": 520, "reflectance_percent": 47}, "interband_ε2": {"0.5 eV": 47, "0.75 eV": 27, "1 eV": 22, "1.25 eV": 19, "1.5 eV": 18, "2 eV": 22, "3 eV": 14, "5 eV": 11}, "colour_CIELAB": {"L*": 75, "a*": 4, "b*": -2, "C*": 4}, "sunlight_absorbed_by_an_opaque_piece_percent": 48, "daylight_through_a_10_nm_film_percent": 24, "width_of_hyperbolic_range_eV": 0.0, "absorption_of_a_small_sphere_in_water_um2_per_um3": {"400 to 700 nm": 12, "700 to 1350 nm": 5.6}, "mean_interband_ε2_from_800_to_2500_nm": 24}, "structure": {"cell": {"a": 3.118, "c": 19.08}, "sites": [["Ti", "2a", 0, 0, 0], ["Ti", "4f", "1/3", "2/3", 0.122], ["In", "2b", 0, 0, 0.25], ["C", "4f", "1/3", "2/3", 0.5677]], "relaxed_in": "r²SCAN", "starting_structure": "a calculated one, made by putting other elements into a structure from the Materials Project or the Crystallography Open Database and relaxing it with the learned potential PET-OMat"}, "ground_state": {"method": "r²SCAN", "program": "dft", "energy_above_hull_meV_per_atom": 0, "magnetic_order": "none"}, "notes_on_the_results": {"notes": ["The free electrons' plasma energy is 3.45 eV (4.0 across c and 2.0 along c). The plasmon is given for light polarised across c, where the crystal conducts best. That polarisation's ε₁ first rises through zero at 1.14 eV, but with an ε₂ of 20 that is too damped to count as a plasmon. The lowest zero that is sharp, or has little loss, is the plasmon at 12.77 eV.", "For light polarised across c, the ε₂ of the transitions between bands is already over 1 at 0.3 eV, the lowest energy that is looked at, so no onset is given. A clear window, in which it stays under 1 just above the plasmon, is looked for only where the plasmon lies under 5 eV.", "The absorption of a small sphere of it in water has no strong, clear peak between 0.5 and 5 eV, but rises to 48 μm² per μm³ by 5 eV. The sphere's plasmon needs ε₁ near −3.5 and a small ε₂.", "From 0.3 eV, the lowest energy that is looked at, to 1.14 eV, ε₁ is negative for one polarisation and positive for another, and that is the widest of several such stretches. But to count as hyperbolic it has to be larger in size than ε₂ in both, and no such range is 0.05 eV wide. Within that stretch it comes nearest at 0.64 eV, where ε is −32 + 42i across c and 23 + 24i along c."]}, "run_times": {"this_property": ["r²SCAN single point with independent-particle optics (12 atoms, 588 k-points, 81 empty bands): 26 min on 4 vCPUs (AMD EPYC)."]}}